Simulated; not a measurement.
{"formula": "SnNb2O6", "space_group": "C2/c", "property": "barrier to an ion's migration", "of": {"ion": "O", "charge": -2, "mechanism": "vacancy", "path": "the easiest that leads in all three directions"}, "method": {"name": "r²SCAN in a supercell, on paths from nudged elastic bands in the learned potential PET-MAD", "program": "The DFT code, with UPET 0.3.1 and ASE 3.30 for the paths", "known_error": "For doubly charged ions in crystals without moments we have compared only four barriers with measurements, which plain r²SCAN missed by 0.1 to 0.3 eV, three of them too low."}, "notes": ["The barrier is the least energy, above the lowest form of one isolated vacancy, at which the hops that were found join into one network in three directions. The energy to make the vacancy, its binding to other defects, and zero-point motion are left out.", "The supercell has 108 atoms and repeats every 11.2 Å, with the crystal's lattice held. The vacancy is made by removing O²⁻, against a uniform background charge, so no polaron goes with it.", "The potential's own values and the size corrections come from structures that the learned potential PET-MAD relaxed and DFT didn't. The potential was trained on r²SCAN, and has no notion of charge.", "Each energy has its own size correction, for the strain between the defect and its periodic copies, which the potential finds in a cell of 324 atoms.", "An element's sites are numbered in the order in which the structure lists them.", "Fixed settings of the search for hops, unless a run says otherwise: BFGS relaxes the defect's forms to 0.015 eV/Å or for 150 steps, whichever comes first. A band starts with 5 to 9 images between its ends, and has springs of 1 eV/Å² and the improved tangent. FIRE moves it to 0.3 eV/Å or for 25 steps, and then, with its top image climbing and looser limits for the others, to 0.04 eV/Å or for 80 steps. A band that passes a resting place is split there. A top image that hasn't settled is then moved on its own, by BFGS. A hop is given up if its ends relax to other places, if over 0.12 eV/Å is left on its top image, or if an atom jumps over 2.2 Å between images. In a larger cell BFGS relaxes each form and saddle to 0.01 eV/Å or for 110 steps, with a saddle kept from moving along its band. Any band still running 120 minutes into the search is stopped, and so is any relaxation at 180 minutes.", "Fixed settings of DFT's correction of a hop: it takes up to 10 quasi-Newton steps, which start from the potential's force constants and move no atom over 0.2 Å. They end once the next is predicted to change the energy by under 0.02 eV, or 0.06 after the last that is allowed, and that change is added. A saddle whose first forces reach 0.15 eV/Å (rms) is also tested by a step off it, if any step is left.", "The values leave out spin–orbit coupling.", "The remaining notes are on the crystal's structure and ground state.", "The gap in r²SCAN is typically 20 to 30% too narrow, by our tests."], "caution": "Some of these results are doubtful; see the notes after them.", "structure": {"cell": {"a": 17.168, "b": 4.892, "c": 5.586, "beta": 91.39}, "sites": [["Sn", "4e", 0, 0.2273, 0.25], ["Nb", "8f", 0.1699, 0.2407, 0.6749], ["O", "8f", 0.0729, 0.0804, 0.5929], ["O", "8f", 0.1435, 0.4602, 0.9269], ["O", "8f", 0.2191, 0.0609, 0.3508]], "relaxed_in": "r²SCAN", "starting_structure": "a measured one from the Crystallography Open Database"}, "values": {"barrier_in_all_three_directions_eV": 1.78, "hops_calculated_in_DFT": [{"between": "O1 and O1", "length_Å": 2.8, "saddle_above_the_lowest_form_eV": 1.78}], "energy_above_the_lowest_form_eV": {"O1": 0.0, "O2": 0.15}, "neighbours_of_the_moving_ion": {"at_the_limiting_saddle": "2 Sn at 1.98 Å and 2 O at 2.78 Å", "nearest_other_atom_there": "O at 3.33 Å", "nearest_Sn_there_had_they_not_moved": "1.79 Å", "nearest_Sn_when_it_is_on_its_lattice_site": "2 at 2.16 to 2.37 Å"}, "size_correction_in_the_barrier_eV": 0.08, "by_the_learned_potential_alone": {"barrier_in_all_three_directions_eV": 1.77, "energies_along_the_limiting_hop_without_size_correction_eV": [0.0, 0.68, 1.46, 1.69, 1.42, 0.6, 0.02], "limiting_hop_bows_by_Å": 0.0}}, "ground_state": {"method": "r²SCAN", "program": "dft", "energy_above_hull_meV_per_atom": 0, "magnetic_order": "none"}, "notes_on_the_results": {"notes": ["As the potential relaxes it, without DFT, the vacancy is lowest at O1. It is 0.14 eV higher at O2 and 0.64 eV higher at O3.", "The path also needs 4 other kinds of hop, with lower saddles, which this calculation left to the potential.", "On the potential's vacancy and saddle, r²SCAN found forces of 0.15 eV/Å (rms). Relaxing them in r²SCAN moved atoms by up to 0.05 Å. That took 1 step for the vacancy and 1 step for the saddle.", "The easiest path, which crosses the crystal along c, takes 0.85 eV, by a calculation that rests partly on structures which only the potential relaxed.", "In the supercell the potential has 0.84 eV for the saddle that limits its own easiest path, and on the same structures, with no atom moved, a second potential, PET-OMat, has 0.71 eV.", "The search follows a limited number of forms and hops, and can miss a lower path. Of 22 candidate hops, 12 were followed to a saddle."]}, "run_times": {"this_property": ["The learned potential PET-MAD, relaxations and nudged elastic bands for a vacancy's hops (107 atoms, at least 12 paths, minima and saddles relaxed again with 323 atoms): 18 min on 16 vCPUs (Intel Xeon).", "The learned potential PET-MAD, finite-difference Hessian to precondition DFT's steps, 3 runs (107 atoms): 1.7 to 1.8 min each on 4 vCPUs (Intel Xeon), summing to 5.2 min.", "r²SCAN single point, 7 runs (107 atoms, 1 k-point, charged cell): 94 s to 1.8 min each on 4 vCPUs (AMD EPYC), summing to 12 min.", "Together these used 6.0 vCPU-hours."]}}